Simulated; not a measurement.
{"formula": "InNbO4", "space_group": "C2/m", "property": "point defect", "of": {"defect": "Cl on O's site", "site": ["O", "4i", 0.1312, 0, 0.9877]}, "method": {"name": "HSE06 supercell at one k-point, with the atoms held where r²SCAN left them after a search in PBEsol, and corrected for its size", "program": "VASP 6.6.1, with our DFT code for the band gap and the permittivities, and pydefect 0.10.1 for the correction"}, "notes": ["Only the nearest neighbours are listed, so longer bonds may be left out.", "In such a compound of Nb, HSE06's gap may be too wide as well as too narrow, and the levels' depths err with it.", "The remaining notes are on the crystal's structure and ground state.", "In a wide-gap oxide of Ti, V, Nb, Ta, Mo or W, the gap in r²SCAN is typically 0 to 15% below the measured edge of absorption, by our tests."], "caution": "Some of these results are doubtful; see the notes after them.", "values": {"host_band_gap_eV": 5.05, "stable_charges": [1, 0], "transition_levels": [{"charges": "+1/0", "above_valence_band_eV": 3.78, "below_conduction_band_eV": 1.27}]}, "structure": {"cell": {"a": 13.252, "b": 3.89, "c": 6.967, "beta": 107.35}, "sites": [["In", "4i", 0.1942, 0, 0.2986], ["Nb", "4i", 0.0985, 0, 0.7177], ["O", "4i", 0.0502, 0, 0.3695], ["O", "4i", 0.1312, 0, 0.9877], ["O", "4i", 0.2468, 0, 0.6472], ["O", "4i", 0.3731, 0, 0.3051]], "relaxed_in": "r²SCAN", "starting_structure": "a calculated one from the Open Quantum Materials Database"}, "ground_state": {"method": "r²SCAN", "program": "our DFT code", "energy_above_hull_meV_per_atom": 45, "magnetic_order": "none"}, "notes_on_the_results": {"notes": ["Charges from +1 to −1 were calculated, in a supercell of 72 atoms whose images lie 9.9 Å apart. There, at one mean-value k-point, away from Γ, VASP relaxed 14 defect structures with PBEsol, and then, with r²SCAN, the best at each charge that the defect held. A relaxation stops, often at its first step in the second functional, once it is predicted to gain under 4 meV more in the first or 8 meV in the second, and that gain is counted. One that runs out of steps may have up to 50 meV left. The size correction (after Kumagai and Oba) uses a static permittivity of 11 to 32 by axis. Of three sites it is on the one that is lowest at a charge of +1, by 1.00 and 1.10 eV in PBEsol. Its other charges were started only there, and on another site its levels may differ. Of the four sites that O has, only three were calculated.", "VASP then ran HSE06 on three of the defect's structures and on the perfect cell, with the atoms held. Those are the states that were stable in r²SCAN or might become so, and the hybrid hasn't tested any other charge. The valence-band top is the perfect cell's highest level, moved by r²SCAN's step from its k-point to the true top, and the gap of 5.1 eV is HSE06's by our DFT code.", "As the Fermi level rises through the gap, the defect's charge goes from +1 to 0. (+1/0) lies 3.78 eV above the valence-band top and 1.27 eV below the conduction-band bottom. No negative state was found to be stable in the gap (though the crossing (0/−1) lies only 0.15 eV inside the conduction band).", "Counting from the valence-band top, the study from r²SCAN's energies, in the same gap, has (+1/0) at 3.86 eV; (0/−1) at 4.77 eV. Not all of that study's levels are settled.", "At a charge of +1, it has 1 In at 2.44 Å, 1 Nb at 2.44 Å and 3 O at 2.81 to 2.89 Å, where O had 1 Nb at 1.80 Å, 1 In at 2.08 Å and 2 O at 2.81 to 2.90 Å, and lies 0.9 Å off the site. At a charge of 0, with one unpaired electron and 85% of the atoms' spin on one Nb, it has 1 In at 2.41 Å, 1 Nb at 2.44 Å and 2 O at 2.88 Å, where O had 1 Nb at 1.80 Å, 1 In at 2.08 Å and 1 O at 2.81 Å, and lies 1.0 Å off the site.", "At a charge of −1, HSE06 leaves a force of 0.8 eV/Å, net of any in the perfect cell, on an atom of a localised state that misses being stable by 0.15 eV, so that state might gain up to some tenths of an eV by relaxing.", "The remaining notes are on the crystal's structure and ground state.", "The crystal lies 45 meV per atom above another structure of this formula, a measured one (COD 1524100) in space group P2/c."], "on_the_method": {"known_error": "Twenty donors' levels were 0.13 eV from measured ones on average, but the eight deeper than 0.1 eV were 0.3 off and the worst 1.2."}}, "run_times": {"this_property": ["Our DFT code, r²SCAN single point (12 atoms, 72 k-points): 7 s on 4 vCPUs (Intel Xeon).", "Our DFT code, HSE06 single point with band energies (12 atoms, 36 k-points, bands at 5 k-points): 40 s on 16 vCPUs (Intel Xeon).", "Our DFT code, r²SCAN single point with band energies (12 atoms, 135 k-points, bands at 4 k-points): 13 s on 4 vCPUs (Intel Xeon).", "Our DFT code, r²SCAN DFPT Γ-point phonons, permittivity and Born charges with their ground state (12 atoms, 72 k-points, further k-points of its own for the field's response): 22 s on 16 vCPUs (AMD EPYC).", "pydefect, finite-size charge corrections, 14 runs: 2 to 3 s each on 4 vCPUs, summing to 31 s.", "Its runs, timed or not, include those on the perfect crystal, and the semilocal search for the defect's structures."]}}